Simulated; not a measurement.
{"formula": "MgF2", "space_group": "Pbcn", "property": "refractive index and optical absorption", "method": {"name": "r²SCAN by independent particles, moved to HSE06's gap, without excitons, local fields, phonons or spin–orbit coupling", "program": "dft", "known_error": "In our tests on 54 crystals with direct gaps over 1.2 eV, it missed the refractive index measured below the gap by 3% on average, while Abbe numbers were about a quarter too high, and absorption near the edge was often only half the measured."}, "notes": ["The onsets rest on HSE06's gap, which is too narrow in such halides, and leave out excitons, which lower a real edge and so take back part of that error. In our tests on five, that gap lay from 1.5 eV under the measured edge of absorption to 0.3 above it.", "The remaining notes are on the crystal's structure and ground state.", "The gap of a halide in r²SCAN is typically 25 to 35% too narrow, by our tests."], "structure": {"cell": {"a": 4.582, "b": 5.554, "c": 5.045}, "sites": [["Mg", "4c", 0, 0.1565, 0.25], ["F", "8d", 0.2297, 0.1151, 0.5822]], "relaxed_in": "r²SCAN", "starting_structure": "a calculated one from the Materials Cloud three-dimensional crystals database, as copied in the data set Massive Atomic Diversity"}, "values": {"refractive_index_at_long_wavelengths": 1.38, "electronic_permittivity": 1.9, "refractive_index_at_589_nm": 1.38, "refractive_index_at_589_nm_by_polarisation": {"along a": 1.38, "along b": 1.38, "along c": 1.39}, "birefringence_at_long_wavelengths": 0.009, "birefringence_at_589_nm": 0.009, "abbe_number": 130, "onset_of_direct_absorption_at_1_per_μm_eV": 9.7, "onset_above_band_gap_eV": 0.04, "onset_of_direct_absorption_at_10_per_μm_eV": 10.24, "direct_absorption_at_589_nm_per_μm": 0, "efficiency_of_an_ideal_solar_cell_0.5_μm_thick_by_direct_absorption_percent": 0.0}, "measured": ["Measured on MgF2 (rutile, P42/mnm): electronic permittivity 1.91.", "Measured on MgF2 (rutile, P42/mnm): electronic permittivity 1.9.", "Measured on MgF2 (P42/mnm): refractive index 1.385 (at 546 nm).", "Measured on MgF2 (P42/mnm): refractive index 1.38 (at 590 nm, in the basal plane).", "Measured on MgF2 (P42/mnm): refractive index 1.385 (at 590 nm, along c).", "Measured on MgF2 (P42/mnm): refractive index 1.38 (approximate).", "Measured on MgF2 (P42/mnm): refractive index 1.38 (single crystal, at 500 nm, in the basal plane, 298 K).", "Measured on MgF2 (sellaite): refractive index 1.39 (at 589 nm, along c, natural mineral).", "Measured on MgF2 (P42/mnm): refractive index 1.39 (at 633 nm).", "Measured on MgF2 (P42/mnm): refractive index 1.39 (single crystal, along c, typical value).", "Measured on MgF2 (P42/mnm): size of the birefringence 0.012 (single crystal, at 589.3 nm).", "Measured on MgF2 (P42/mnm): size of the birefringence 0.012 (single crystal, green light, optically positive)."], "ground_state": {"method": "r²SCAN", "program": "dft", "energy_above_hull_meV_per_atom": 7, "magnetic_order": "none"}, "notes_on_the_results": {"notes": ["Every transition is moved up by 1.39 eV, which makes the least direct gap 9.66 eV, as in HSE06. That is also its band gap.", "The transition across r²SCAN's least direct gap, at Γ, is allowed: its Kane energy 2|p|²/m is 2.67 eV, as a mean over polarisations (8.0 along a, 0.00 along b and 0.00 along c). Another strong transition lies only 0.07 eV higher, and isn't counted.", "Some polarisation reaches 1 per μm at 9.66 eV, and at 9.85 eV all of them do, a spread of 0.19 eV. By axis, it is first reached at 9.66 eV along a, 9.85 eV along b and 9.74 eV along c.", "The remaining notes are on the crystal's structure and ground state.", "The crystal lies 7 meV per atom above another structure of this formula, one from the Materials Project in space group P4_2/mnm."]}, "run_times": {"this_property": ["HSE06 single point with band energies (12 atoms, 54 k-points, bands at 7 k-points): 8 s on 16 vCPUs (AMD EPYC).", "r²SCAN single point with independent-particle optics, 2 runs (12 atoms, 128 k-points): 7 s (1 k-point for the optics, 26 empty bands) and 87 s (37 empty bands) on 4 vCPUs (AMD EPYC).", "Together these used 8.4 vCPU-minutes."]}}